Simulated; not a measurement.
{"material": "amorphous SiO₂/largely crystalline HfO₂ with an oxide layer of Ho, at 10.9×10¹⁴ cations/cm²", "family": "thinner and thicker dipole layers between amorphous silica and largely crystalline hafnia", "design": {"dopant": "Ho", "codopant": null, "share": 50, "cations": 12}, "added_cations_1e14_per_cm2": {"Ho": 10.88}, "method": "Learned potentials made this structure. NEP89 quenched the two films, and PET-MAD relaxed them, and then, with every mass set to 25 u, melted the middle of the stack at 5000 K, held it at 3200 K for 4.5 ps, cooled it to 1400 K in 9 ps and then to 100 K, and relaxed it. r²SCAN in our DFT code at 500 eV (PAW, Γ point, dipole correction) then relaxed it for up to 12 steps, towards 0.12 eV/Å. Atoms tagged 0 stayed where the potentials put them, and those tagged 2 moved as one body. The undoped stacks' and crystalline oxides' values were calculated beforehand in our DFT code, with the same PAW files. A threshold shift is the vacuum step of a blank, which is the same stack with a layer of HfO₂, less this stack's. The learned potential is poor for open 4f shells, so it melted Y in place of Ho, and only the DFT relaxation tells the two apart. There Ho is trivalent, with its 4f electrons held in the core, so their levels are left out of the gap. The blank's layer has as many cations as this one. What HSE06 adds to the blank is taken from a blank with eight. No cell was tested for whether bonds still join the silica to the hafnia.", "check_against_measurements": "At this dose the method failed its check. With La, Al and Y, mean shifts from the blank were 0.37 V off, where predicting no shift gives 0.29, though the three came out in the measured order. From the stack with no layer, which wasn't the check's zero, they were 0.20 V off. The measured values were interpolated or scaled from other doses, and the other elements and quantities are unchecked at this one. No measured shift was compared for Ho.", "limits": "There is no silicon channel, gate metal or fixed charge, and the layer was put at the interface by hand. The potentials have no explicit long-range electrostatics. PET-MAD's energies favour large dipoles more than r²SCAN's do, so it probably exaggerates differences between layers. The slab's free faces can set its gap. The melt's height is fixed by an assumed volume for each oxide, which the added thickness mostly repeats.", "note": "This is one small glass. Its step scatters from glass to glass by 0.6 to 1.2 V, depending on the layer, so only the mean of many is a prediction. A state's shares are as our DFT code divides it among the atoms, and another division would give other shares.", "caution": "Some of these results are doubtful; see the notes after them.", "zero_of_the_shifts": "The blank only adds HfO₂ to HfO₂, which should shift nothing, yet its vacuum step lies 0.41 ± 0.05 V from that of the stack with no layer, for an unknown cause. So the zero of these shifts is unsure by about that much, and those from the blank were mostly more negative than the measured ones.", "threshold_shift_of_all_cells_V": {"mean": -0.715, "standard_error": 0.075, "cells": 128, "mean_from_the_stack_with_no_layer": -0.305}, "r2SCAN": {"vacuum_step_hafnia_less_silica_eV": -0.102, "slab_gap_eV": 3.727, "highest_filled_state_shares": {"O": 0.95, "Si": 0.0, "Hf": 0.05, "Ho": 0.0}, "lowest_empty_state_shares": {"O": 0.64, "Si": 0.09, "Hf": 0.12, "Ho": 0.15}, "threshold_shift_V": -1.781, "largest_force_left_eV_per_angstrom": 0.108, "dopants": {"Ho": {"effective_coordination_number": 5.45, "oxygen_bond_angstrom": 2.26, "share_of_its_oxygens_on_Si": 0.27, "share_of_its_oxygens_on_Hf": 0.78}}, "Si_O_Si_bridges": 40, "oxygens_on_one_Si": 16, "O_O_bonds": 0}, "structure_from_the_learned_potentials": {"cell_angstrom": [10.5, 10.5, 31.0], "elements": "O O O Si O O O Si Si Si O O O O Si O O O O O O O O O O Si Si O O O Si Si O Si O O Si O O O Si Si Si O Si O O Si O O O O O O O O Si O Si O O Si Si O Si O Si Si O Si O O O Hf O O Hf O O Hf O O O Hf O O Hf Hf Hf O O Hf Hf O O O Hf Hf O O O O O O O Hf O Hf Hf Hf O O O O O O O Hf O O Hf O O Hf O Hf O O O Hf Hf O Hf O O O O O O O O Hf Hf O Ho O O O Ho Ho O O Ho O O O O Ho Ho Ho O Ho O Ho O Ho O O Ho O Ho O O O", "tags": "100111011010110110000010100110101110001000001010011100100010110000110111221221111112122221112211212222122111121212221111221121111111212112222121111111111111111111111111111111", "positions_angstrom": [[9.902, 2.075, 13.662], [8.244, 7.063, 5.426], [1.873, 1.411, 7.245], [1.796, 8.889, 13.669], [1.601, 10.299, 14.482], [2.384, 6.259, 10.445], [1.326, 9.439, 7.514], [6.596, 5.948, 10.822], [9.692, 2.728, 9.908], [7.905, 9.722, 8.721], [8.318, 8.763, 14.024], [9.821, 8.393, 6.704], [6.228, 9.551, 12.693], [0.283, 8.563, 13.219], [4.308, 3.884, 6.634], [9.991, 4.518, 12.874], [5.771, 2.99, 10.343], [9.495, 9.501, 9.051], [7.973, 9.884, 5.51], [5.726, 4.216, 5.911], [7.394, 2.097, 5.778], [3.8, 10.243, 7.739], [7.158, 4.691, 11.689], [7.485, 3.846, 7.827], [7.33, 5.946, 9.407], [7.238, 3.66, 6.214], [0.405, 1.994, 6.994], [0.302, 2.569, 11.087], [6.622, 0.029, 15.001], [1.698, 5.361, 7.981], [1.854, 2.452, 20.595], [2.68, 9.256, 8.362], [3.417, 3.885, 10.683], [3.436, 9.709, 11.201], [8.257, 2.32, 10.696], [7.784, 0.582, 7.84], [1.443, 4.853, 6.45], [3.001, 4.612, 5.94], [5.841, 7.982, 14.898], [8.394, 4.509, 5.436], [8.338, 4.94, 8.685], [3.43, 1.327, 7.634], [1.965, 6.646, 8.92], [0.536, 7.417, 8.977], [6.27, 8.885, 11.237], [4.382, 4.26, 8.238], [9.432, 4.311, 9.667], [0.031, 8.687, 8.106], [7.431, 8.528, 7.682], [2.43, 9.675, 9.916], [4.751, 8.855, 10.708], [5.01, 5.914, 10.55], [0.649, 3.451, 6.357], [0.347, 5.81, 5.647], [7.129, 9.69, 10.126], [4.195, 2.248, 6.547], [9.213, 5.822, 5.962], [9.158, 5.789, 7.589], [6.76, 9.132, 14.192], [9.852, 1.128, 6.114], [3.728, 0.672, 11.742], [0.24, 3.084, 12.683], [8.248, 0.815, 6.286], [3.086, 7.684, 8.301], [8.273, 8.459, 6.267], [10.147, 2.132, 8.389], [3.583, 5.466, 11.168], [4.422, 3.293, 9.523], [3.798, 1.894, 9.106], [6.986, 3.046, 11.461], [2.818, 8.832, 12.419], [6.934, 7.383, 11.52], [9.295, 0.984, 23.299], [5.371, 9.82, 23.999], [0.42, 3.432, 16.537], [4.097, 2.678, 25.197], [5.57, 6.141, 23.687], [0.731, 1.997, 21.652], [9.675, 7.862, 22.892], [4.357, 1.989, 18.445], [7.592, 5.813, 20.269], [5.043, 5.896, 21.702], [5.216, 0.44, 19.55], [2.99, 7.703, 24.943], [5.463, 5.365, 15.993], [1.203, 4.354, 23.504], [5.464, 2.608, 23.657], [7.924, 0.941, 24.835], [0.533, 6.35, 23.487], [5.412, 3.861, 18.578], [2.807, 8.178, 17.336], [3.79, 10.276, 21.064], [2.75, 4.356, 24.806], [3.551, 9.658, 25.392], [9.022, 3.67, 22.983], [7.326, 7.046, 22.602], [0.132, 2.552, 23.764], [7.117, 6.515, 16.399], [6.17, 8.089, 24.488], [7.019, 5.928, 25.184], [3.957, 4.261, 23.161], [6.485, 4.326, 23.28], [7.351, 8.636, 20.083], [8.884, 9.462, 24.797], [1.296, 8.298, 24.034], [6.16, 1.914, 15.161], [9.549, 3.804, 19.309], [4.274, 5.268, 17.743], [0.136, 0.328, 20.168], [8.146, 7.562, 24.358], [9.402, 9.838, 21.44], [9.293, 2.611, 25.316], [7.797, 2.716, 15.786], [1.62, 2.686, 25.369], [1.721, 6.112, 25.248], [1.274, 0.695, 23.828], [1.736, 9.88, 21.242], [8.552, 4.242, 21.029], [7.657, 8.359, 17.078], [9.898, 0.115, 16.466], [10.382, 9.791, 23.235], [4.024, 7.731, 23.285], [9.93, 7.819, 19.41], [9.247, 9.149, 17.892], [6.308, 10.498, 25.574], [0.805, 3.958, 18.407], [0.22, 5.92, 14.99], [7.447, 2.571, 20.433], [8.175, 5.042, 17.152], [8.799, 7.407, 21.014], [3.177, 5.323, 21.425], [3.366, 1.839, 20.574], [8.057, 4.254, 24.682], [5.458, 9.625, 21.897], [6.588, 0.879, 23.27], [9.876, 5.723, 21.615], [1.205, 5.892, 18.132], [6.818, 2.693, 25.165], [9.449, 5.987, 24.694], [3.974, 0.881, 23.321], [4.176, 5.969, 25.206], [1.375, 6.804, 16.302], [2.85, 1.077, 24.967], [3.471, 0.516, 17.386], [2.352, 3.388, 15.48], [4.247, 2.525, 14.731], [2.438, 7.776, 14.681], [1.796, 3.089, 13.269], [7.548, 3.169, 18.112], [9.77, 10.477, 14.379], [7.968, 5.973, 14.637], [8.887, 0.343, 19.09], [9.239, 4.164, 15.162], [5.496, 6.982, 17.972], [1.15, 1.947, 19.192], [2.965, 5.419, 15.972], [0.12, 8.248, 16.631], [4.74, 9.168, 17.835], [3.889, 2.543, 12.571], [1.756, 7.733, 19.568], [3.716, 5.353, 12.751], [9.489, 6.777, 13.39], [5.864, 1.746, 17.159], [5.737, 7.195, 20.238], [1.868, 6.694, 21.73], [1.597, 10.07, 16.753], [2.964, 3.441, 17.732], [6.365, 2.457, 12.843], [4.272, 6.489, 14.506], [3.869, 8.712, 19.807], [7.259, 0.264, 20.782], [1.932, 4.038, 20.392], [3.57, 5.999, 19.546], [0.897, 9.732, 18.749]]}, "structure_after_r2SCAN": {"cell_angstrom": [10.5, 10.5, 31.0], "elements": "O O O Si O O O Si Si Si O O O O Si O O O O O O O O O O Si Si O O O Si Si O Si O O Si O O O Si Si Si O Si O O Si O O O O O O O O Si O Si O O Si Si O Si O Si Si O Si O O O Hf O O Hf O O Hf O O O Hf O O Hf Hf Hf O O Hf Hf O O O Hf Hf O O O O O O O Hf O Hf Hf Hf O O O O O O O Hf O O Hf O O Hf O Hf O O O Hf Hf O Hf O O O O O O O O Hf Hf O Ho O O O Ho Ho O O Ho O O O O Ho Ho Ho O Ho O Ho O Ho O O Ho O Ho O O O", "tags": "100111011010110110000010100110101110001000001010011100100010110000110111221221111112122221112211212222122111121212221111221121111111212112222121111111111111111111111111111111", "positions_angstrom": [[9.972, 1.959, 13.56], [8.244, 7.063, 5.426], [1.873, 1.411, 7.245], [1.881, 8.889, 13.582], [1.651, 10.309, 14.347], [2.38, 6.223, 10.432], [1.326, 9.439, 7.514], [6.572, 5.948, 10.786], [9.717, 2.734, 9.901], [7.905, 9.722, 8.721], [8.411, 8.655, 13.745], [9.821, 8.393, 6.704], [6.185, 9.556, 12.646], [0.396, 8.505, 13.117], [4.308, 3.884, 6.634], [10.032, 4.442, 12.825], [5.823, 2.985, 10.251], [9.495, 9.501, 9.051], [7.973, 9.884, 5.51], [5.726, 4.216, 5.911], [7.394, 2.097, 5.778], [3.8, 10.243, 7.739], [7.146, 4.689, 11.637], [7.485, 3.846, 7.827], [7.34, 5.966, 9.385], [7.238, 3.66, 6.214], [0.405, 1.994, 6.994], [0.359, 2.554, 11.029], [7.111, 0.111, 14.762], [1.698, 5.361, 7.981], [2.037, 2.447, 20.375], [2.68, 9.256, 8.362], [3.454, 3.866, 10.704], [3.472, 9.727, 11.14], [8.285, 2.322, 10.665], [7.784, 0.582, 7.84], [1.443, 4.853, 6.45], [3.001, 4.612, 5.94], [5.932, 8.131, 14.874], [8.394, 4.509, 5.436], [8.338, 4.94, 8.685], [3.43, 1.327, 7.634], [1.965, 6.646, 8.92], [0.536, 7.417, 8.977], [6.254, 8.897, 11.195], [4.382, 4.26, 8.238], [9.444, 4.319, 9.654], [0.031, 8.687, 8.106], [7.431, 8.528, 7.682], [2.41, 9.693, 9.9], [4.77, 8.897, 10.576], [4.993, 5.893, 10.486], [0.649, 3.451, 6.357], [0.347, 5.81, 5.647], [7.16, 9.709, 10.13], [4.195, 2.248, 6.547], [9.213, 5.822, 5.962], [9.158, 5.789, 7.589], [6.918, 9.149, 14.069], [9.852, 1.128, 6.114], [3.778, 0.685, 11.668], [0.297, 3.013, 12.643], [8.248, 0.815, 6.286], [3.086, 7.684, 8.301], [8.273, 8.459, 6.267], [10.147, 2.132, 8.389], [3.592, 5.455, 11.17], [4.435, 3.287, 9.52], [3.798, 1.894, 9.106], [7.002, 3.043, 11.403], [2.929, 8.814, 12.351], [6.858, 7.384, 11.476], [9.464, 0.939, 23.056], [5.541, 9.776, 23.757], [0.571, 3.449, 16.395], [4.267, 2.633, 24.955], [5.74, 6.096, 23.445], [0.905, 1.988, 21.423], [9.841, 7.819, 22.651], [4.52, 1.957, 18.232], [7.728, 5.836, 20.04], [5.231, 5.852, 21.452], [5.357, 0.407, 19.359], [3.16, 7.659, 24.701], [5.615, 5.439, 15.833], [1.372, 4.309, 23.262], [5.634, 2.563, 23.414], [8.094, 0.896, 24.593], [0.702, 6.305, 23.244], [5.606, 3.806, 18.333], [2.892, 8.209, 17.228], [3.954, 10.272, 20.873], [2.92, 4.312, 24.564], [3.721, 9.614, 25.15], [9.185, 3.62, 22.745], [7.47, 7.036, 22.345], [0.302, 2.507, 23.522], [7.293, 6.509, 16.332], [6.339, 8.045, 24.246], [7.189, 5.884, 24.942], [4.126, 4.216, 22.919], [6.654, 4.282, 23.038], [7.57, 8.661, 19.806], [9.054, 9.417, 24.555], [1.466, 8.254, 23.792], [6.298, 1.894, 15.019], [9.66, 3.75, 19.142], [4.465, 5.265, 17.595], [0.277, 0.365, 19.968], [8.315, 7.518, 24.116], [9.571, 9.81, 21.204], [9.463, 2.566, 25.074], [7.806, 2.865, 15.619], [1.789, 2.642, 25.127], [1.89, 6.068, 25.006], [1.444, 0.65, 23.586], [1.901, 9.882, 21.018], [8.633, 4.249, 20.838], [7.862, 8.369, 16.849], [10.031, 0.174, 16.356], [10.551, 9.746, 22.993], [4.194, 7.686, 23.043], [10.119, 7.786, 19.187], [9.387, 9.176, 17.752], [6.478, 10.453, 25.332], [0.916, 3.981, 18.269], [0.399, 5.89, 14.862], [7.542, 2.553, 20.244], [8.357, 5.025, 17.05], [8.97, 7.377, 20.768], [3.355, 5.324, 21.2], [3.544, 1.841, 20.37], [8.226, 4.21, 24.44], [5.642, 9.541, 21.643], [6.757, 0.835, 23.028], [10.014, 5.676, 21.38], [1.291, 5.912, 17.993], [6.988, 2.649, 24.923], [9.619, 5.942, 24.452], [4.144, 0.837, 23.079], [4.345, 5.924, 24.964], [1.484, 6.847, 16.198], [3.019, 1.032, 24.725], [3.612, 0.497, 17.201], [2.487, 3.529, 15.37], [4.343, 2.507, 14.676], [2.566, 7.827, 14.613], [1.858, 3.063, 13.209], [7.703, 3.101, 17.961], [9.806, 10.397, 14.299], [8.131, 5.992, 14.566], [9.019, 0.412, 18.92], [9.378, 4.192, 15.102], [5.674, 7.002, 17.863], [1.339, 1.948, 18.971], [3.135, 5.52, 15.879], [0.223, 8.309, 16.389], [4.832, 9.15, 17.679], [3.918, 2.512, 12.565], [1.921, 7.754, 19.401], [3.755, 5.397, 12.75], [9.64, 6.732, 13.298], [6.06, 1.6, 17.005], [5.898, 7.318, 20.136], [2.021, 6.674, 21.499], [1.713, 10.105, 16.591], [3.14, 3.464, 17.545], [6.366, 2.438, 12.758], [4.411, 6.601, 14.437], [4.016, 8.697, 19.636], [7.421, 0.247, 20.578], [2.093, 4.034, 20.185], [3.696, 6.013, 19.335], [0.994, 9.736, 18.566]]}, "notes_on_the_results": {"known_limit": "Where our DFT code holds a lanthanide's 4f shell in the core, it uses pslibrary's PAW files with an added f projector. That projector was set by agreement with VASP, so a repeat in VASP isn't wholly independent. "}, "run_times": ["melt and quench of 2 cells with the learned potential PET-MAD, 64 runs (174 atoms): 2,765 to 5,926 s each on 4 vCPUs (AMD EPYC, Intel Xeon).", "r²SCAN relaxation in our DFT code, 128 runs (174 atoms): 174 to 1,104 s each on 16 vCPUs (AMD EPYC, Intel Xeon).", "HSE06 single point in our DFT code, 4 runs (174 atoms): 585 to 1,023 s each on 16 vCPUs (AMD EPYC, Intel Xeon)."]}